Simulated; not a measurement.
{"formula": "Rb3PaU3Se8", "space_group": "R-3m", "property": "effective masses", "method": {"name": "r²SCAN+rVV10 without spin–orbit coupling or phonons, as the bare bands' conductivity masses, averaged over each edge's carriers at 300 K", "program": "The DFT code and BoltzTraP2 26.3.1", "known_error": "Our tests don't cover masses that fail their checks, or that are from a gap under 0.1 eV."}, "notes": ["Carrier masses, by BoltzTraP2 on the DFT code's bands in r²SCAN+rVV10 without spin–orbit coupling, whose gap is 0.07 eV. They are averaged over the carriers in all of a band edge's valleys at 300 K, with one relaxation time. The figures in these notes are only a guide, and aren't given as values.", "Values are capped at 50 mₑ. A heavier mass is only rough, and the interpolation's noise can make it far too light.", "In reality an actinide's 5f bands are much changed by spin–orbit coupling and by correlation, which are left out, so the figures for any edge that is made of them are only a rough guide.", "The remaining notes are on the crystal's structure and ground state.", "Few compounds of Pa have been made, so a missing competing phase is likelier than usual.", "A partly filled 5f shell has several states in r²SCAN, and a calculation can end in one that is up to 0.1 eV per atom above the lowest, with another gap and another ranking of the magnetic orders.", "The ground state's moments on protactinium and uranium are the spins alone, without the orbital moments that spin–orbit coupling brings. The real moments on protactinium and uranium, and their order, may be quite different, or they may vanish.", "r²SCAN puts the filled 5f levels of protactinium and uranium too high and the empty ones too low, so the real gap may be much wider than r²SCAN's.", "r²SCAN+rVV10 can choose the wrong magnetic order, or give one to a crystal that really has none."], "caution": "Some of these results are doubtful; see the notes after them.", "structure": {"cell": {"a": 8.534, "c": 24.054}, "sites": [["Rb", "9d", 0.5, 0, 0.5], ["Pa", "3a", 0, 0, 0], ["U", "9e", 0.5, 0, 0], ["Se", "6c", 0, 0, 0.2659], ["Se", "18h", 0.1636, 0.8364, 0.0658]], "relaxed_in": "r²SCAN+rVV10", "starting_structure": "a calculated one from the Alexandria database"}, "values": {"electron_mass_mₑ": null, "hole_mass_mₑ": null}, "ground_state": {"method": "r²SCAN+rVV10", "program": "dft", "energy_above_hull_meV_per_atom": 10, "magnetic_order": "ferromagnetic", "kind_of_order_is_decided_in_this_method": false}, "notes_on_the_results": {"notes": ["Electrons, whose edge lies at Γ: 0.35 mₑ in the ab plane and 0.93 along c, with a harmonic mean of 0.44. Their density-of-states mass, that of one band with both spins which would hold as many carriers as all their valleys do, is 0.27 mₑ. At the edge's own wavevector, the next band of its spin lies 0.18 eV higher. Among the states within 0.1 eV of the edge, that vertical distance falls to about 0.12 eV. The other spin's edge lies about 0.45 eV higher.", "Holes, whose edge lies at Γ: 0.67 mₑ in the ab plane and 100 along c, with a harmonic mean of 1.00. Their density-of-states mass, that of one band with both spins which would hold as many carriers as all their valleys do, is 1.02 mₑ. At the edge's own wavevector, the next band of its spin lies 0.11 eV lower. Among the states within 0.1 eV of the edge, that vertical distance falls to about 0.04 eV. The other spin's edge lies about 2.38 eV lower.", "With a gap under 0.1 eV the masses are unsure, since a slight error in the levels could close it, or change a light mass greatly.", "The remaining notes are on the crystal's structure and ground state.", "The magnetic order is undecided, since the lowest states are too close to rank with confidence."]}, "run_times": {"this_property": ["r²SCAN+rVV10 single point with band energies, 5 runs (15 atoms, 256 k-points, spin-polarised): from 2.3 min (bands at 17 k-points) to 19 min (bands at 43 k-points) on 16 vCPUs, summing to 59 min.", "r²SCAN+rVV10 single point with band energies, 4 runs (15 atoms, 256 k-points, spin-polarised): from 13 min to 15 min (both of those: bands at 320 k-points) on 32 vCPUs (Intel Xeon), summing to 57 min.", "BoltzTraP2, band interpolation and Boltzmann transport (15 atoms, 13 bands, 238 irreducible k-points): 9 s on 4 vCPUs (AMD EPYC).", "Together these used 46 vCPU-hours."]}}